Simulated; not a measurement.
{"formula": "AgAlO2", "space_group": "R-3m", "property": "surface energy and band edges", "of": {"face": "(0 1 -1 5)", "terminations": ["Ag, with O at 0.88 Å beneath it as cut", "O, with Al at 0.15 Å beneath it as cut"]}, "method": {"name": "r²SCAN on a slab", "program": "dft"}, "notes": ["The cut breaks 9.4 Ag–Ag (2.88 Å), 9.4 Al–O (1.92 Å) and 4.7 Ag–O (2.11 Å) bonds per nm², for the two new faces together.", "The Ag–Ag pairs were taken for bonds by their distances alone. Here those atoms are at most weakly bonded to each other, so those pairs are better read as contacts.", "The slab's two sides differ, so its energy and stress are their means, and any pair of numbers is in the order of the terminations.", "The slab is bare and stoichiometric. A learned potential (PET-OMat) chose its cut.", "The remaining notes are on the crystal's structure and ground state.", "r²SCAN puts Cu's and Ag's filled d levels too high, so such a compound's gap is typically 0.8 to 1.5 eV too narrow, and can close."], "caution": "Some of these results are doubtful; see the notes after them.", "structure": {"cell": {"a": 2.88, "c": 18.39}, "sites": [["Ag", "3a", 0, 0, 0], ["Al", "3b", 0, 0, 0.5], ["O", "6c", 0, 0, 0.1148]], "relaxed_in": "r²SCAN", "starting_structure": "a calculated one from the Materials Cloud three-dimensional crystals database, as copied in the data set Massive Atomic Diversity", "slab": {"atoms": 40, "thickness_A": 20.6, "surface_cell": {"a": 2.88, "b": 7.55, "gamma": 79.0}}}, "values": {"mean_surface_energy_J_per_m2": null, "ionisation_energy_eV": null, "electron_affinity_eV": null}, "ground_state": {"method": "r²SCAN", "program": "dft", "energy_above_hull_meV_per_atom": 0, "magnetic_order": "none"}, "notes_on_the_results": {"notes": ["As cut, the slab has an electric field inside, from a polar cut or from charge that passes between its sides, and it wasn't relaxed. Another termination of this face needn't have one. Such a field tilts a slab's levels, and makes its energy depend on its thickness. So its figures are unreliable, and none is given as a value."], "on_the_method": {"known_error": "None applies, since it gives no value."}}, "run_times": {"this_property": ["The learned potential PET-OMat, first guess at the structure, which DFT may not use (4 atoms): 9 s on 4 vCPUs (AMD EPYC).", "The learned potential PET-OMat, screening and relaxations of candidate slabs, 3 runs (at most 128 atoms): from 27 s (1 face) to 1.9 min (12 faces) on 16 vCPUs (AMD EPYC), summing to 3.4 min.", "r²SCAN relaxation in a fixed cell, 6 runs (cell with vacuum): from 23 s (24 atoms, 18 k-points, 3 steps) to 2.4 min (80 atoms, 9 k-points, 3 steps) on 16 vCPUs, summing to 7.6 min.", "r²SCAN single point, 9 runs: from 2 s (4 atoms, 252 k-points) to 41 s (4 atoms, 4,864 k-points) on 4 vCPUs, summing to 2.8 min.", "r²SCAN single point, 7 runs (cell with vacuum): from 22 s (56 atoms, 6 k-points) to 4.6 min (40 atoms, 152 k-points) on 16 vCPUs, summing to 9.1 min.", "r²SCAN single point with band energies, 3 runs (cell with vacuum): from 44 s (36 atoms, 28 k-points, bands at 34 k-points) to 3.5 min (80 atoms, 12 k-points, bands at 29 k-points) on 16 vCPUs, summing to 5.3 min.", "r²SCAN single point with band energies, 2 runs (4 atoms, bands at 1 k-point): 1 s (196 k-points) and 3 s (256 k-points) on 4 vCPUs.", "HSE06 single point with band energies (4 atoms, 256 k-points, bands at 2 k-points): 12 s on 16 vCPUs (AMD EPYC).", "HSE06 single point, 3 runs (cell with vacuum): from 73 s (24 atoms, 10 k-points) to 16 min (56 atoms, 6 k-points) on 16 vCPUs, summing to 20 min.", "Together these used 12 vCPU-hours.", "These runs were for 4 cuts of its faces together."]}}